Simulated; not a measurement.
{"formula": "La3Ir2Pt2Si4", "space_group": "Immm", "property": "relaxed structure and formation energy", "method": {"name": "r²SCAN", "program": "dft", "known_error": "On alloys and other crystals with few anions or none in our tests, it missed measured formation enthalpies by 0.05 eV per atom and volumes by 1.5% on average. Its competing phases and elements may have used any of our builds. Put on one zero, their energies agreed within 0.13 meV per atom in nine of ten, but about one magnetic run in fifty ended in another state."}, "notes": ["A learned potential took the relaxation's first steps, and DFT finished it. No distortion of lower symmetry was looked for, except any that an order of spins or orbitals brings, so the crystal may be unstable against one.", "The values with spin–orbit coupling rest on a further run, with no atom moved. All the others leave it out.", "The hull is built from a list of measured and predicted phases of these elements, in the same method. Most of those were relaxed by a learned potential and then loosely by DFT, which in a few left the potential's cell as it was.", "In our tests the cohesive energies of 22 transition metals missed by 0.4 eV per atom on average, and a compound carries its elements' errors in proportion.", "The states at the Fermi level are averaged over about 0.1 eV.", "A label such as La1 counts that element's sites, in the structure's order.", "The formation energy is relative to double hcp La, fcc Ir, fcc Pt and diamond Si.", "Our list of phases has no other structure of this formula, so none was compared."], "structure": {"cell": {"a": 4.199, "b": 4.207, "c": 24.773}, "sites": [["La", "2a", 0, 0, 0], ["La", "4j", 0.5, 0, 0.3541], ["Ir", "4i", 0, 0, 0.2493], ["Pt", "4j", 0.5, 0, 0.1002], ["Si", "4i", 0, 0, 0.4512], ["Si", "4j", 0.5, 0, 0.1997]], "relaxed_in": "r²SCAN", "before_relaxation": {"source": "a guess, made by putting other elements into another crystal's structure, and relaxing or resizing it with learned potentials", "space_group": "Immm", "cell": {"a": 4.173, "b": 4.201, "c": 24.953}, "sites": [["La", "2a", 0, 0, 0], ["La", "4j", 0.5, 0, 0.3538], ["Ir", "4i", 0, 0, 0.2498], ["Pt", "4j", 0.5, 0, 0.0991], ["Si", "4i", 0, 0, 0.4515], ["Si", "4j", 0.5, 0, 0.1998]]}}, "values": {"formation_energy_eV_per_atom": -1.206, "energy_above_hull_meV_per_atom": 0, "cohesive_energy_eV_per_atom": 6.3, "band_gap_eV": 0.0, "states_at_fermi_level_per_eV_per_atom": 0.6, "unenhanced_sommerfeld_coefficient_mJ_per_K2_per_mol_of_atoms": 1.41, "density_g_per_cm3": 9.89, "volume_Å3_per_atom": 19.89, "magnetic_order": "none", "formation_energy_with_spin_orbit_eV_per_atom": -1.196, "band_gap_with_spin_orbit_eV": 0.0, "states_at_fermi_level_with_spin_orbit_per_eV_per_atom": 0.59, "dimensions_of_bonding": 3, "is_polar": false, "nearest_neighbours_Å": {"Si–Si": 2.42, "Ir–Si": 2.43, "Pt–Si": 2.46, "La–Pt": 3.18, "La–Si": 3.19}, "neighbours": {"La1": "8 Si at 3.21 Å and 4 Pt at 3.25 Å", "La2": "4 Pt at 3.18 Å, 6 Si (2 at 3.19 and 4 at 3.26 Å) and 4 Ir (2 at 3.31 and 2 at 3.34 Å) [1 more Si at 3.83 Å]", "Ir": "4 Si (2 at 2.43 and 2 at 2.45 Å), 4 Ir at 2.97 Å and 4 La (2 at 3.31 and 2 at 3.34 Å)", "Pt": "3 Si (2 at 2.46 and 1 at 2.47 Å) and 6 La (4 at 3.18 and 2 at 3.25 Å)", "Si1": "1 Si at 2.42 Å, 2 Pt at 2.46 Å and 6 La (2 at 3.19 and 4 at 3.21 Å)", "Si2": "4 Ir (2 at 2.43 and 2 at 2.45 Å), 1 Pt at 2.47 Å and 4 La at 3.26 Å [1 more La at 3.83 Å]"}, "lowest_mixture_of_other_formulas": [{"formula": "LaPtSi", "space_group": "I4_1md", "share_of_atoms": 0.545, "formation_energy_eV_per_atom": -1.249, "structure_is_from": "the Materials Project"}, {"formula": "LaIr2Si2", "space_group": "I4/mmm", "share_of_atoms": 0.455, "formation_energy_eV_per_atom": -1.125, "structure_is_from": "the Materials Project"}], "energy_above_that_mixture_meV_per_atom": -14}, "notes_on_the_results": {"notes": ["The relaxed crystal is itself among the listed phases, one built by analogy with a form of La₃Ir₂Pt₂Ge₄.", "No lower state came from starting with parallel or opposed spins."]}, "run_times": {"relaxation_and_ground_state": ["The learned potential PET-MAD, first guess at the structure, which DFT may not use (11 atoms): 17 s on 4 vCPUs (AMD EPYC).", "r²SCAN single point, 8 runs (11 atoms): from 13 s (144 k-points, light settings) to 30 s (400 k-points) on 4 vCPUs (AMD EPYC), summing to 2.6 min.", "r²SCAN single point, 4 runs (22 atoms, spin-polarised, light settings): from 19 s to 28 s (both of those: 100 k-points) on 16 vCPUs (AMD EPYC), summing to 88 s.", "r²SCAN relaxation (11 atoms, 200 k-points, 6 steps): 13 s on 16 vCPUs (AMD EPYC).", "r²SCAN single point with band energies (11 atoms, 200 k-points, bands at 174 k-points): 16 s on 16 vCPUs (AMD EPYC).", "r²SCAN single point with density of states (11 atoms, 147 k-points, 1,176-point k-mesh for the density of states): 15 s on 16 vCPUs (AMD EPYC).", "r²SCAN+SOC single point with density of states (11 atoms, 147 k-points, 1,176-point k-mesh for the density of states): 52 s on 16 vCPUs (AMD EPYC).", "Together these used 61 vCPU-minutes."]}}